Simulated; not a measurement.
{"defect": "a dangling bond on Ga, backed by three As", "passivant": "NH₂", "place": "0.8 Å into the In₀.₅Ga₀.₅As from interface 2, the lower (110) face of In₀.₅Ga₀.₅As under Al₂O₃", "stack": "Al₂O₃ on In₀.₅Ga₀.₅As(110)", "series": ["one dangling bond's passivants (at H118, a dangling bond on Ga, backed by three As) in a stack of Al₂O₃ on In₀.₅Ga₀.₅As(110), by the passivant", "NH₂ on the dangling bonds in a stack of Al₂O₃ on In₀.₅Ga₀.₅As(110)"], "model": "The clean cell has 262 atoms and is 11.8 × 12.5 Å in the plane. It repeats 18 Å of In₀.₅Ga₀.₅As and 12 Å of amorphous Al₂O₃, with no vacuum. The cell is a periodic stack of 18 Å of In₀.₅Ga₀.₅As(110), at its own r²SCAN lattice in the plane, and 12 Å of amorphous Al₂O₃, of about 3.2 g/cm³. The alloy is ordered, with In and Ga in alternate (110) planes, and Ga in the outer ones. The channel's two faces have 8 Ga–O, 4 As–Al, 2 Ga–H and 2 As–H bonds. The film has just enough oxygen to close every shell. The learned potentials NEP89 and PET-MAD melted the film and cooled it over about 110 ps, with restraints that kept the faces' chosen bonds, the layers and a small dipole, and kept it from crystallising. It was chosen from several such quenches for a clean gap and a weak field in the channel, in r²SCAN. r²SCAN made and undid 12 defects in it, to let it settle, and relaxed its atoms and its period. A real interface has many local structures, and this is only one model. Its faces' As was allowed to bond to the film's metal but not to O, which sets a large dipole. Six As and two Ga atoms there are threefold. In HSE06 the film's bands, and probably its defects' levels with them, lie 1.5 eV lower against the channel than on a cation-terminated (001) face, and the barrier for electrons is 1.2 eV in place of 2.8. Measured barriers are nearer the latter.", "method": "Plane-wave PAW DFT in our DFT code, with waves that fade out about a cutoff of 510 eV and end at 561, the one k-point (¼, ¼, ¼) and 0.01 eV of Gaussian smearing. The meta-GGA r²SCAN and the screened hybrid HSE06 each relaxed all the atoms, at a fixed lattice. The learned potential PET-MAD, which knows no charge, relaxed 9 starts of the bare defect and 62 with the passivant, and proposed their forms. Rough neutral single points, and then the relaxed states' orbitals, suggested which charges could be stable with the Fermi level between about -1.6 and 2.1 eV on HSE06's scale below. No charge past ±4 was tried, nor past ±2 in a cell that differs from the clean one only by an O atom or an added H. r²SCAN relaxed the likeliest forms, and any that were built by rule, with the charge +1, 0 or −1 when bare and 0 with the passivant. In each charge that the passivated one held, it also relaxed any new form among the lowest two that another learned potential found from those forms and 32 or more distortions. For the passivated defect that search had two rounds, whose starts and forms are counted together, repeats included. The second had more and other distortions, and handed up to twice as many forms to r²SCAN. HSE06 relaxed the lowest of them, and further starts. Each charge's lowest state was then solved again with a free spin and a search for lower electronic states. A charge counts only if it stays at the defect, and its periodic images are removed by this study's own solution of Komsa and Pasquarello's model for layered dielectrics. The single points are only of the charges that HSE06 holds. So small a cell can't show a shallow level. A layer's band edges are calculated apart, in the same functional on a k-mesh, and lined up by the potential at its inner atoms. They are the bulk material's, and lack a thin layer's confinement, though a monolayer's are those of the lone sheet. A crystal's have r²SCAN's shift from spin–orbit coupling, which nothing else has, and a glass's lie in the tails of its bands. No energy has vibrations or temperature.", "known_errors": "Against 10 measured activation energies of H₂'s reaction with dangling bonds and of the H's loss, with zero-point terms, HSE06 was 0.35 eV off on average (16% of their size). That missed our marks, but beat predicting no change between like cases. The others' mean misses were: HISS 0.36 eV (17%), r²SCAN 0.39 eV (18%). At the Si and Ge of a channel, its barriers counted from H₂ in the gas were on average 0.33 eV too low (21%), and its energies to free an H atom 0.48 eV too high (18%). Some of the measured barriers count from H₂ dissolved in the oxide, which could move that first error by 0.1 eV (6%) either way. Those are all in Si, SiGe, SiC or SiO₂, and no other material's, passivant's or step's energy was checked. r²SCAN's anharmonic X–H stretches were on average 2.6% from 12 measured ones, some of them on free surfaces. That failed our check, as it did no better between like cases than predicting no change. Against 10 measured levels of dangling bonds at Si and SiC under SiO₂, HSE06 was 0.58 eV off on average (28% of the gap). That failed our check, as it did no better between like cases than predicting no change. On Si its +1/0 levels were on average 0.31 eV too low (28%), and its 0/−1 levels 0.13 eV too high (12%). On SiC those of a C adatom over a second-layer C, which may not be the measured centre, were 2.01 eV too high (62%). Against 46 measured levels of main-group defects in bulk crystals, placed in the middle of such stacks' channels, HSE06 gave a value for 43, and was 0.13 eV off on average (7% of the gap). That missed our marks, but beat predicting no change between like cases. Against 24 measured levels of transition metals placed likewise, HSE06 was 0.18 eV off on average (13% of the gap). That passed our check. Against 9 measured levels in insulators, which are less surely assigned, HSE06 gave a value for 7, and was 0.54 eV off on average (8% of the insulator's calculated gap), mostly too low. That missed our marks, but beat predicting no change between like cases. Against 36 measured valence offsets at insulators, HSE06 was 0.73 eV off on average (36% of their size), mostly too low. That missed our marks, but beat predicting no change between like cases. HSE06's isotropic hyperfine couplings were a median of 22% from 9 measured ones. That missed our marks, but beat predicting no change between like cases. This stack's HSE06 barrier for holes from In₀.₅Ga₀.₅As into amorphous Al₂O₃, as a mean over its interfaces, is 1.04 eV (39%) over one laboratory's measurement. This stack's HSE06 barrier for electrons from the valence edge of In₀.₅Ga₀.₅As into amorphous Al₂O₃, as a mean over its interfaces, is 1.63 eV (48%) under the median of 2 laboratories' measurements. A 4×4 k-mesh moved r²SCAN's formation energies of seven defects by up to 0.03 eV (about 1%) in a stack on Si that is 12 Å wide, and a Si vacancy's by 0.18 eV (about 5%) in one of 11 Å. The search for forms had one round unless the method says two, and it can miss a lower one, above all in a glass. After one round, a harder search put some charge over 0.1 eV lower in r²SCAN in 18 of 70 random defects, by 0.55 eV on average (19% of those formation energies) and up to 1.3. After two, a third round did so in 8 of 50 others, by 0.47 eV on average (23% of those formation energies) and up to 1.0. A state with fewer than two unpaired electrons had our DFT code's light search for lower electronic states, and its standard one lowered none of 180 such states. In 139 defects, VASP's r²SCAN levels on the same structures differed by 0.02 eV on average (0.8% of the first layer's HSE06 gap). In 73 cases drawn at random, a wider search from another seed found a passivated form over 0.1 eV lower in r²SCAN for 21, by up to 3.44 eV (74% of its binding energy). In 69 cases, VASP's r²SCAN binding energy on the same structures differed by 0.03 eV on average (0.5%).", "notes": ["The stack was built round an H atom at this site, so a larger passivant may have less room than one that was there as the insulator grew.", "In each charge the search preferred forms in which the passivant stays as a cap on that atom. One with other bonds can be lower.", "In HSE06 the passivant isn't only a cap, as it also bonds to other atoms: in charge 0, Al255. Such a charge's energies aren't those of one bond.", "Bare: At a level outside the gap of In₀.₅Ga₀.₅As, one of the two charges would in time give its carrier to those bands. It stays at the defect here, since this thin cell's gap is wider or its own atoms hold it.", "With the passivant: No other charge was run, as no form had an orbital at the defect that could take one in that range. This cell can't show a shallow level.", "With the passivant: The defect may have further levels in its own layer's wider gap, since a charge whose orbital lies in the bands of In₀.₅Ga₀.₅As can't be kept on it here.", "With the passivant: In charge 0 it lies 0.3 Å into the amorphous Al₂O₃ from interface 2, the lower (110) face of In₀.₅Ga₀.₅As under Al₂O₃."], "conventions": "Edges, levels and orbitals count from each functional's own valence edge of In₀.₅Ga₀.₅As, where that layer comes nearest to the bare defect. A built-in field makes that edge vary with depth, which moves any energy that changes the charge. A binding energy is what it takes to remove the passivant, and a reaction energy is negative where passivation gives energy off. An energy at an edge or at mid-gap has the Fermi level there in In₀.₅Ga₀.₅As, and each defect in its lowest held charge. Atoms keep their numbers in the clean stack, added ones follow those, and z runs across the layers. Each near atom is at its periodic image nearest the defect, so a bond may cross the cell's edge. An IAO charge is an atom's charge in our DFT code's intrinsic atomic orbitals.", "band_edges_eV": {"HSE06": {"In₀.₅Ga₀.₅As": {"valence": 0.0, "conduction": 0.52}, "amorphous Al₂O₃": {"valence": -3.28, "conduction": 2.16}}, "HISS": {"In₀.₅Ga₀.₅As": {"valence": 0.0, "conduction": 0.84}, "amorphous Al₂O₃": {"valence": -3.83, "conduction": 2.68}}, "TASK": {"In₀.₅Ga₀.₅As": {"valence": 0.0, "conduction": 0.83}, "amorphous Al₂O₃": {"valence": -2.86, "conduction": 3.26}}, "r²SCAN": {"In₀.₅Ga₀.₅As": {"valence": 0.0, "conduction": 0.19}, "amorphous Al₂O₃": {"valence": -2.64, "conduction": 1.74}}, "G₀W₀ from HSE06, in the bulk crystal, on HSE06's scale, with no like correction to the defect's levels": {"known_error": "G₀W₀'s edges aren't shown to be better than the hybrids'. It has no vertex terms or vibrations, its gap of Si is 1.41 eV, or 26% over the 1.12 measured at room temperature, and a start from r²SCAN made seven crystals' gaps 6 to 15% narrower.", "In₀.₅Ga₀.₅As": {"valence": -0.53, "conduction": 0.14}}}, "binding_energy_eV": {"against a free NH₂ radical": {"with both in charge 0": {"HSE06": 4.37, "HISS": 4.47, "r²SCAN": 4.44}, "at the valence edge": {"HSE06": 3.15, "HISS": 3.03, "r²SCAN": 3.53}, "at mid-gap": {"HSE06": 3.41, "HISS": 3.45, "r²SCAN": 3.63}, "at the conduction edge": {"HSE06": 3.67, "HISS": 3.87, "r²SCAN": 3.72}}}, "reaction_energy_at_mid-gap_eV": {"exchanging atoms with N₂ molecules and H₂ molecules": {"HSE06": -1.93, "HISS": -2.09, "r²SCAN": -2.15}}, "effect on the gap of In₀.₅Ga₀.₅As": {"bare, it has the charge +1 across the gap, as a fixed charge or an ionised donor; with the passivant, it is neutral across the gap": ["HSE06", "HISS", "r²SCAN"]}, "lowest_held_charges_as_the_Fermi_level_rises_through_that_gap": {"bare": {"HSE06": ["+1"], "HISS": ["+1"], "TASK": ["+1"], "r²SCAN": ["+1"]}, "passivated": {"HSE06": ["0"], "HISS": ["0"], "r²SCAN": ["0"]}}, "charge_transition_levels_eV": {"bare": {"+1/0": {"HSE06": 1.23, "HISS": 1.44, "TASK": 1.09, "r²SCAN": 0.91}, "0/−1": {"HSE06": 1.24, "HISS": 1.52, "TASK": 1.29, "r²SCAN": 0.99}}, "passivated": "No deep level was found."}, "agreement_of_the_functionals": {"spread_of_the_binding_energy_at_mid-gap": "0.22 eV, or 6% of HSE06's binding energy", "all_give_the_reaction_with_the_elements_one_sign": true, "all_give_one_effect_on_the_gap": true}, "bare_at_mid-gap_in_HSE06": [{"charge": "+1", "net_spin_moment_mu_B": 0, "atoms": [{"atom": "Ga5", "bonds_angstrom": {"As17": 2.429, "As6": 2.46, "As1": 2.465}, "bond_angles_degrees": [113.7, 122.4, 122.9], "iao_charge": 0.24, "iao_charge_in_the_clean_stack": 0.08}], "largest_move_of_a_host_atom_angstrom": {"within 5 Å": 0.57, "beyond": 0.07}, "included_correction_for_periodic_images_eV": 0.06}], "passivated_in_HSE06": [{"charge": "0", "net_spin_moment_mu_B": 0, "atoms": [{"atom": "N263", "bonds_angstrom": {"H265": 1.02, "H264": 1.028, "Al255": 1.894, "Ga5": 2.056}, "bond_angles_degrees": [102.0, 104.1, 106.5, 106.7, 112.0, 124.0], "iao_charge": -0.84}, {"atom": "H264", "bonds_angstrom": {"N263": 1.028}, "iao_charge": 0.32}, {"atom": "H265", "bonds_angstrom": {"N263": 1.02}, "iao_charge": 0.31}, {"atom": "Ga5", "bonds_angstrom": {"N263": 2.056, "As1": 2.499, "As17": 2.501, "As6": 2.504}, "bond_angles_degrees": [94.3, 104.1, 106.3, 113.8, 115.8, 118.5], "iao_charge": 0.28, "iao_charge_in_the_clean_stack": 0.08}, {"atom": "O165", "bonds_angstrom": {"Al235": 1.839, "Al197": 1.869, "Al154": 1.899}, "bond_angles_degrees": [93.4, 93.9, 95.1], "iao_charge": -0.94, "iao_charge_in_the_clean_stack": -0.89}, {"atom": "Al255", "bonds_angstrom": {"O202": 1.781, "O233": 1.793, "O261": 1.794, "N263": 1.894}, "bond_angles_degrees": [85.6, 102.3, 104.3, 117.9, 119.4, 127.5], "iao_charge": 1.36, "iao_charge_in_the_clean_stack": 1.35}, {"atom": "O169", "bonds_angstrom": {"Al135": 1.726, "Al247": 1.845, "Al218": 1.924}, "bond_angles_degrees": [95.4, 114.4, 136.1], "iao_charge": -0.9, "iao_charge_in_the_clean_stack": -0.9}, {"atom": "Al251", "bonds_angstrom": {"O134": 1.765, "O229": 1.797, "O261": 1.817, "O202": 1.829}, "bond_angles_degrees": [83.6, 109.8, 113.1, 113.5, 113.6, 121.1], "iao_charge": 1.39, "iao_charge_in_the_clean_stack": 1.38}], "new_bonds_angstrom": {"Ga5–N263": 2.06, "O169–Al218": 1.92, "O202–Al251": 1.83, "Al255–N263": 1.89, "N263–H264": 1.03, "N263–H265": 1.02}, "broken_bonds_angstrom": {"O165–Al255": 2.87, "O169–Al251": 2.93}, "largest_move_of_a_host_atom_angstrom": {"within 5 Å": 1.08, "beyond": 0.43}, "included_correction_for_periodic_images_eV": -0.03, "near_atoms_angstrom": {"N263": [0.01, 0.01, -0.48], "H264": [0.35, -0.95, -0.33], "H265": [0.82, 0.62, -0.37], "Ga5": [-1.17, 0.31, 1.18], "Al255": [-0.64, 0.0, -2.26], "O207": [1.0, -2.79, -0.79], "As17": [0.44, 0.35, 3.08], "As1": [-2.54, -1.75], "O233": [-1.54, 1.55, -2.34], "O202": [0.76, -0.49, -3.24], "Al221": [2.59, -2.17, -0.95], "O261": [-1.42, -1.5, -2.86], "As6": [-2.43, 2.44, 0.77], "Al257": [-0.75, 3.18, -2.39], "O213": [3.22, -1.14, -2.36], "As12": [3.4, 2.44, 0.72], "Ga2": [-1.33, -3.74, 1.51], "Al128": [2.43, -0.18, -3.65], "O117": [0.27, 4.15, -1.4], "Al251": [-0.03, -1.99, -3.93], "Al162": [0.53, -4.2, -1.71], "Al218": [-3.09, -2.02, -3.08], "O229": [0.75, -3.52, -3.41], "O165": [-1.03, 0.59, -5.04], "In18": [-3.83, -1.7, 3.07], "In15": [-3.74, 2.42, 3.05], "Al235": [-0.07, 2.11, -5.4], "O134": [-0.18, -1.96, -5.69], "O169": [-2.68, -2.92, -4.73], "Al154": [-0.28, -0.37, -6.5], "Al197": [-2.54, -5.97], "Al135": [-2.13, -4.49, -5.19], "Al247": [-4.21, -2.36, -5.61]}}], "hydrogen's_vibrations_in_r²SCAN": {"charge": "0", "stretches_with_only_that_bond's_atoms_moving_per_cm": [{"bond": "N263–H265", "length_angstrom": 1.022, "with_H": {"harmonic": 3412, "anharmonic_fundamental": 3255}, "with_D": {"harmonic": 2494, "anharmonic_fundamental": 2409}}]}, "higher_forms_with_the_passivant": {"charge 0": {"r²SCAN": [{"eV_higher": 0.39, "net_spin_moment_mu_B": 0, "new_bonds_angstrom": {"Ga2–O207": 2.02, "Ga4–O117": 2.12, "Ga5–N263": 2.05, "O116–Al251": 2.04, "Al221–N263": 2.04, "N263–H264": 1.03, "N263–H265": 1.02}, "broken_bonds_angstrom": {"Al127–O196": 2.77}}, {"eV_higher": 0.54, "net_spin_moment_mu_B": 0, "new_bonds_angstrom": {"Ga5–N263": 2.05, "H110–Al204": 1.91, "O169–Al218": 1.98, "O202–Al251": 1.82, "O207–Al255": 1.82, "Al255–N263": 1.86, "N263–H264": 1.02, "N263–H265": 1.04}, "broken_bonds_angstrom": {"O158–Al235": 3.01, "O165–Al255": 3.92, "O169–Al251": 2.74, "O233–Al255": 3.31}}, {"eV_higher": 0.66, "net_spin_moment_mu_B": 0, "new_bonds_angstrom": {"Ga5–N263": 2.11, "Al123–O150": 2.06, "O202–Al221": 2.0, "Al221–N263": 1.93, "N263–H264": 1.02, "N263–H265": 1.02}, "broken_bonds_angstrom": {"As7–Al221": 2.89, "O119–Al221": 3.33, "O150–Al167": 2.66, "O151–Al156": 2.93}}]}}, "run_times": ["r²SCAN relaxation in our DFT code, 6 runs (261 to 262 atoms): 150 to 309 s each on 16 vCPUs (AMD EPYC).", "search of the defect's forms with the learned potential PET-MAD, 3 runs (261 to 264 atoms): 148 to 571 s each on 16 vCPUs (AMD EPYC, Intel Xeon).", "r²SCAN single point with a search for lower states in our DFT code, 4 runs (261 to 262 atoms): 119 to 190 s each on 32 vCPUs (AMD EPYC).", "r²SCAN rough single points on the proposed forms in our DFT code, 5 runs (261 to 264 atoms): 98 to 278 s each on 16 vCPUs (AMD EPYC, AMD EPYC 9755, Intel Xeon 6975P-C).", "r²SCAN relaxation in our DFT code, 3 runs (261 atoms): 173 to 274 s each on 32 vCPUs (AMD EPYC).", "HSE06 relaxation in our DFT code, 4 runs (261 to 262 atoms): 20 to 40 s each on one H200.", "HSE06 single point with a search for lower states in our DFT code, 4 runs (261 to 262 atoms): 54 to 59 s each on one H200.", "HISS single point with a search for lower states in our DFT code, 3 runs (261 atoms): 71 to 73 s each on one H200.", "HISS single point with a search for lower states in our DFT code, 2 runs (262 to 264 atoms): 73 to 85 s each on one H100.", "TASK single point with a search for lower states in our DFT code, 4 runs (261 to 262 atoms): 118 to 182 s each on 32 vCPUs (AMD EPYC, Intel Xeon).", "r²SCAN relaxation in our DFT code, 12 runs (262 to 264 atoms): 15 to 33 s each on one H100.", "relaxations with a learned potential, and not DFT, 2 runs (264 atoms): 7 to 10 s each on one shared H100.", "r²SCAN single point with a search for lower states in our DFT code, 2 runs (264 atoms): 16 s each on one H100.", "HSE06 relaxation in our DFT code (264 atoms): 26 s on one H100.", "HSE06 single point with a search for lower states in our DFT code (264 atoms): 55 s on one H100.", "r²SCAN displacements of hydrogen in our DFT code (264 atoms): 827 s on 16 vCPUs (AMD EPYC 9755)."]}